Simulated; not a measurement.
{"formula": "Cr3GaC", "space_group": "Pm-3m", "property": "magnetic ground state among collinear orders", "method": {"name": "r²SCAN", "program": "dft", "known_error": "On metals of V to Ni other than oxides and halides in our tests, it told rightly whether a magnet has a net moment or is an antiferromagnet in 82 of 96, made strong magnets' net moments 14% too large on average, and gave moments to 13 of 22 that have no magnetic order. Its competing phases and elements may have used one too. Put on one zero, their energies agreed within 0.13 meV per atom in nine of ten, but about one magnetic run in fifty ended in another state."}, "notes": ["The moments are spins alone, and a site's is that within a sphere whose radius is about 0.4 of its atom's shortest bond.", "Moments that are too large can reverse the polarisation's sign, as they do in iron.", "r²SCAN puts the magnetic metals Cr, Fe and Co too low in energy beside many of their compounds, so one that has been made can seem unstable, most of all where that element is among its competing phases.", "In our tests r²SCAN made most magnetic metals' net moments too large, a few by over half. A weak moment can be several times too large, and even a large one may not be real."], "caution": "Some of these results are doubtful; see the notes after them.", "structure": {"cell": {"a": 3.952}, "sites": [["Cr", "3c", 0, 0.5, 0.5], ["Ga", "1a", 0, 0, 0], ["C", "1b", 0.5, 0.5, 0.5]], "relaxed_in": "r²SCAN", "starting_structure": "a calculated one from the Alexandria database"}, "values": {"magnetic_order": "ferromagnetic", "kind_of_order_is_decided_in_this_method": true, "net_moment_μB_per_formula_unit": 7.38, "magnetisation_T": 1.39, "site_moments_μB": {"Cr": 2.11, "Ga": -0.22, "C": -0.24}, "spin_polarisation_at_fermi_level_percent": -1, "list_of_orders": [{"order": "parallel spins", "energy_meV_per_magnetic_atom": 0}, {"order": "spins opposed in 2/3 of the Cr–Cr pairs at 2.79 Å and none of the bridged Cr–Cr pairs at 3.95 Å", "energy_meV_per_magnetic_atom": 16.2}, {"order": "spins opposed in 1/4 of the Cr–Cr pairs at 2.79 Å and half of the bridged Cr–Cr pairs at 3.95 Å", "energy_meV_per_magnetic_atom": 22}]}, "ground_state": {"method": "r²SCAN", "program": "dft", "energy_above_hull_meV_per_atom": 81}, "notes_on_the_results": {"notes": ["By their coarse meshes of k-points, the list's energies can be several meV off.", "The polarisation is averaged over about 0.1 eV, and is negative since it favours the minority spin.", "This is the lowest state found from seven collinear starts. The list's distances and energies, per Cr, are from rougher runs with fewer k-points, on the structure relaxed from parallel spins. With the two compared states relaxed and with the full k-points, the best other state of short period lies 16.8 meV per Cr higher. An order that turns over less often, as with two layers up and two down, lies closer to parallel spins, at +15.4 meV per Cr with the full k-points, but isn't counted as the best other state. The list leaves out further states, from +37 up."]}}